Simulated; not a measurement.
{"formula": "BaCa(CO3)2", "space_group": "P321", "property": "point defect", "of": {"defect": "N on O's site", "site": ["O", "6g", 0.1902, 0.5139, 0.6401]}, "method": {"name": "HSE06 supercell at one k-point, with the atoms held where r²SCAN left them after a search in PBEsol, and corrected for its size", "program": "VASP 6.6.1, with our DFT code for the band gap and the permittivities, and pydefect 0.10.1 for the correction"}, "notes": ["Only the nearest neighbours are listed, so longer bonds may be left out.", "The remaining notes are on the crystal's structure and ground state.", "The gap in r²SCAN is typically 20 to 30% too narrow, by our tests."], "caution": "Some of these results are doubtful; see the notes after them.", "values": {"host_band_gap_eV": 6.1, "stable_charges": [0, -1], "further_charges_may_be_stable": true, "transition_levels": [{"charges": "0/-1", "above_valence_band_eV": 2.65, "below_conduction_band_eV": 3.45}]}, "structure": {"cell": {"a": 8.69, "c": 6.125}, "sites": [["Ba", "3e", 0.3122, 0, 0], ["Ca", "3f", 0.6387, 0, 0.5], ["C", "2c", 0, 0, 0.2656], ["C", "2d", "1/3", "2/3", 0.1833], ["C", "2d", "1/3", "2/3", 0.6439], ["O", "6g", 0.0051, 0.8547, 0.2593], ["O", "6g", 0.1791, 0.6539, 0.1807], ["O", "6g", 0.1902, 0.5139, 0.6401]], "relaxed_in": "r²SCAN", "starting_structure": "a measured one from the Crystallography Open Database"}, "ground_state": {"method": "r²SCAN", "program": "our DFT code", "energy_above_hull_meV_per_atom": 0, "magnetic_order": "none"}, "notes_on_the_results": {"notes": ["Charges from +1 to −1 were calculated, in a supercell of 90 atoms whose images lie 10.6 Å apart. There, at one mean-value k-point, away from Γ, VASP relaxed eleven defect structures with PBEsol, and then, with r²SCAN, the best at each charge that the defect held. A relaxation stops, often at its first step in the second functional, once it is predicted to gain under 4 meV more in the first or 8 meV in the second, and that gain is counted. One that runs out of steps may have up to 50 meV left. The size correction (after Kumagai and Oba) uses a static permittivity of 7.0 to 7.9 by axis. Of three sites it is on the one that is lowest at a charge of −1, by 0.21 and 0.22 eV in PBEsol. Its other charges were started only there, and on another site its levels may differ.", "VASP then ran HSE06 on three of the defect's structures and on the perfect cell, with the atoms held. Those are the states that were stable in r²SCAN or might become so, and the hybrid hasn't tested any other charge. The valence-band top is the perfect cell's highest level, moved by r²SCAN's step from its k-point to the true top, and the gap of 6.1 eV is HSE06's by our DFT code.", "The study in r²SCAN has these doubts. At a charge of +1, but for the move of the valence-band top to HSE06's, holes are bound hardly more deeply than in the perfect crystal, if at all, and may lie on the host. So that charge isn't counted. Whether a charge more positive than 0 is stable isn't known, since that turns on an energy that this method can't give. The hybrid ran only on its structures, so a level beside a charge of +1 isn't settled here either.", "As the Fermi level rises through the gap, the defect's charge goes from 0 to −1. (0/−1) lies 2.65 eV above the valence-band top and 3.45 eV below the conduction-band bottom. No positive state was found to be stable in the gap (though the crossing (+1/0) lies only 0.35 eV inside the valence band).", "Counting from the valence-band top, the study from r²SCAN's energies, in the same gap, has (+1/0) at 0.25 eV; (0/−1) at 2.67 eV. Not all of that study's levels are settled.", "At a charge of −1, it has 1 C at 1.29 Å, where O had 1 C at 1.29 Å. At a charge of 0, with one unpaired electron and 74% of the atoms' spin on one N, it has 1 C at 1.31 Å, where O had 1 C at 1.29 Å.", "At a charge of +1, HSE06 leaves a force of 1.1 eV/Å, net of any in the perfect cell, on an atom of a localised state that misses being stable by 0.35 eV, so that state might gain up to some tenths of an eV by relaxing.", "HSE06 often makes so wide a gap too narrow, by a few tenths of an eV or, in the widest, by over 2 eV, so levels may lie further from one edge or both than is given, and one just inside the true gap may be missed.", "Another form of this crystal is 3 meV per atom lower, so this one may be unstable to a distortion that this supercell can't hold."], "on_the_method": {"known_error": "Only two deep acceptors' levels were checked, which were 0.06 and 0.13 eV deeper than measured."}}, "run_times": {"this_property": ["Our DFT code, r²SCAN single point (30 atoms, 36 k-points): 22 s on 4 vCPUs (AMD EPYC).", "Our DFT code, HSE06 single point (30 atoms, 18 k-points): 71 s on 16 vCPUs (AMD EPYC).", "Our DFT code, r²SCAN single point with band energies (30 atoms, 60 k-points, bands at 4 k-points): 23 s on 4 vCPUs (AMD EPYC).", "Our DFT code, r²SCAN DFPT Γ-point phonons, permittivity and Born charges with their ground state (30 atoms, 36 k-points, further k-points of its own for the field's response): 93 s on 16 vCPUs (AMD EPYC).", "pydefect, finite-size charge corrections, 12 runs: 2 to 3 s each on 4 vCPUs, summing to 26 s.", "Its runs, timed or not, include those on the perfect crystal, and the semilocal search for the defect's structures."]}}